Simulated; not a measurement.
{"formula": "HfN", "space_group": "Fm-3m", "property": "lattice thermal conductivity", "of": {"temperature_K": 600}, "method": {"name": "the phonons' Boltzmann equation with three-phonon, four-phonon and isotope scattering but none by electrons, and wave-like tunnelling between branches, on forces from r²SCAN", "program": "The DFT code, phono3py 4.13 and FourPhonon 1.3, with our own scripts for the force constants", "known_error": "In our test on six metals, against the lattice's part in published calculations that have the electrons' scattering, three came within 15% and three were about 2 to 4 times too high, and four carbides and nitrides that we checked for their high values were 4 to 9 times too high."}, "notes": ["The conductivity is a mean over directions, for the perfect lattice as it is at 0 K, whether or not that survives to this temperature.", "The force constants were fitted to the forces in 72 randomly displaced supercells, without the long-range forces of Born charges, which need a gap.", "In r²SCAN the crystal has no gap, or one of under 0.1 eV. Heat that electrons carry, which is most of a good metal's, is left out, and so is their scattering of phonons. In our test, InAs, InSb and black phosphorus, whose calculated gaps are under 0.1 eV, came within 13% of their measured conductivities. Cu, TiC and θ-TaN came within 15% of the lattice's part in published calculations that have that scattering, but W was 4 times as high. Al was about 2 to 3.5 times as high as published even without it.", "The strongest bonds set the cubic forces' share, which says little of a loosely held atom.", "The carriers' medians are weighted by the heat that each mode carries, and that of the free path needn't be the product of the other two. These medians follow whichever modes still carry the heat, so more scattering can raise them.", "Branches are counted from the lowest at each wavevector.", "The phonons' mesh has 9,261 wavevectors, and a listed mode's share of the heat is that of all its equivalent wavevectors together. The modes nearest Γ also stand for the longer waves that the mesh misses, so their shares, and those of the lowest frequencies, depend on the mesh. The four-phonon rates are sampled at random, so the lifetime and share of a mode that is scattered mostly that way can be far off.", "The grains' walls are taken to scatter every phonon.", "The heat capacity and the diffusivity too are the vibrations' alone.", "The supercells' electrons are smeared by 0.2 eV, which weakens any anomaly that comes from the Fermi surface.", "Wavevectors q are in the reciprocal axes of the conventional cell.", "The values leave out spin–orbit coupling.", "The remaining notes are on the crystal's structure and ground state.", "A real form can lie above another if it is made at high pressure or temperature. DFT can also misrank two forms, as r²SCAN puts rutile above anatase, and hcp Co above bcc."], "caution": "Some of these results are doubtful; see the notes after them.", "values": {"conductivity_W_per_m_K": 41, "isotopically_pure_conductivity_W_per_m_K": 43, "conductivity_in_100_nm_grains_W_per_m_K": 18, "lattice_thermal_diffusivity_mm2_per_s": 12, "isochoric_heat_capacity_MJ_per_m3_K": 3.36, "heat_carriers": {"median_free_path_nm": 140, "median_speed_km_per_s": 2.8, "median_lifetime_ps": 44, "percent_of_heat_capacity_that_carries_half_the_heat": 2.0}, "frequency_below_which_heat_is_carried_cm-1": {"50%": 93, "90%": 139}, "percent_of_heat_by_frequency_cm-1": {"0 to 40": 5, "40 to 60": 6, "60 to 80": 22, "80 to 100": 24, "100 to 120": 19, "120 to 140": 15, "140 to 160": 8, "over 160": 2}, "percent_of_heat_by_branch": {"1": 35, "2": 32, "3": 31, "4": 1, "5": 1, "6": 1}, "modes_that_carry_the_most_heat": [{"branch": 3, "at": "q = (1/7, 1/7, 1/21)", "equivalent_wavevectors": 24, "frequency_cm-1": 82, "speed_km_per_s": 5.2, "lifetime_ps": 69, "percent_of_heat": 2.6}, {"branch": 1, "at": "q = (5/21, 1/7, 1/21)", "equivalent_wavevectors": 48, "frequency_cm-1": 65, "speed_km_per_s": 3.0, "lifetime_ps": 100, "percent_of_heat": 2.6}, {"branch": 1, "at": "q = (2/7, 2/21, 0)", "equivalent_wavevectors": 24, "frequency_cm-1": 68, "speed_km_per_s": 2.9, "lifetime_ps": 200, "percent_of_heat": 2.2}, {"branch": 1, "at": "q = (2/7, 4/21, 0)", "equivalent_wavevectors": 24, "frequency_cm-1": 76, "speed_km_per_s": 2.8, "lifetime_ps": 210, "percent_of_heat": 2.1}, {"branch": 3, "at": "q = (2/21, 2/21, 2/21)", "equivalent_wavevectors": 8, "frequency_cm-1": 64, "speed_km_per_s": 5.3, "lifetime_ps": 140, "percent_of_heat": 2.0}, {"branch": 3, "at": "q = (4/21, 2/21, 2/21)", "equivalent_wavevectors": 24, "frequency_cm-1": 92, "speed_km_per_s": 4.9, "lifetime_ps": 52, "percent_of_heat": 1.8}, {"branch": 3, "at": "q = (1/21, 1/21, 1/21)", "equivalent_wavevectors": 8, "frequency_cm-1": 32, "speed_km_per_s": 5.3, "lifetime_ps": 86, "percent_of_heat": 1.7}, {"branch": 3, "at": "q = (5/21, 1/7, 1/21)", "equivalent_wavevectors": 48, "frequency_cm-1": 109, "speed_km_per_s": 4.3, "lifetime_ps": 29, "percent_of_heat": 1.7}], "heat_capacity_weighted_anharmonic_linewidth_percent_of_frequency": 0.63, "cubic_forces_at_classical_thermal_displacements_percent_of_harmonic": 19, "four_phonon_percent_of_heat_carrying_phonons_scattering": 55, "tunnelling_percent_of_conductivity": 0}, "structure": {"cell": {"a": 4.525}, "sites": [["Hf", "4a", 0, 0, 0], ["N", "4b", 0.5, 0.5, 0.5]], "relaxed_in": "r²SCAN", "starting_structure": "a measured one from the Crystallography Open Database"}, "ground_state": {"method": "r²SCAN", "program": "dft", "energy_above_hull_meV_per_atom": 39, "magnetic_order": "none"}, "notes_on_the_results": {"notes": ["Its phonons live so long that scattering by electrons, which is left out, may well dominate. So the conductivity may be several times too high, and fall too fast with temperature.", "The conductivity would be 7% lower in the relaxation-time approximation.", "Our own correction for the longest sound waves, which phono3py's mesh samples poorly, gives 3% of the conductivity.", "No value is given without four-phonon scattering, since it came out over three times as high or unphysical, as can happen where a mode has almost no three-phonon decay on the mesh.", "A separate calculation of its harmonic spectrum, by frozen waves, found no imaginary mode at its own wavevectors.", "The remaining notes are on the crystal's structure and ground state.", "The crystal lies 39 meV per atom above another structure of this formula, one from OQMD in space group P6_3/mmc."]}, "run_times": {"this_property": ["Drawing of randomly displaced supercells: 1 s on 4 vCPUs (AMD EPYC).", "r²SCAN single point, 72 runs: from 11 s (18 atoms, 90 k-points) to 99 s (28 atoms, 96 k-points) on 16 vCPUs, summing to 32 min.", "r²SCAN single point, 4 runs: from 53 s (16 atoms, 96 k-points) to 65 s (18 atoms, 72 k-points) on 4 vCPUs (AMD EPYC), summing to 3.9 min.", "phono3py and FourPhonon, phonon Boltzmann transport with three-phonon scattering and randomly sampled four-phonon processes, after a fit of force constants to given forces (2 atoms, 9,261 three-phonon q-points): 87 s on 16 vCPUs (AMD EPYC).", "Together these used 9.1 vCPU-hours."]}}